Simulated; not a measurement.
{"formula": "FeScO3", "space_group": "P6_3cm", "property": "relaxed structure and formation energy", "method": {"name": "r²SCAN+U (U = 2.5 eV on Fe)", "program": "dft", "known_error": "On oxides and halides with a U in our tests, it missed measured formation enthalpies by 0.03 eV per atom and volumes by 1% on average. Its competing phases and elements may have used any of our builds. Put on one zero, their energies agreed within 0.13 meV per atom in nine of ten, but about one magnetic run in fifty ended in another state."}, "notes": ["A learned potential took the relaxation's first steps, and DFT finished it. No distortion of lower symmetry was looked for, except any that an order of spins or orbitals brings, so the crystal may be unstable against one.", "The hull is built from a list of measured and predicted phases of these elements, in the same method. Most of those were relaxed by a learned potential and then loosely by DFT, which in a few left the potential's cell as it was.", "The energies of the metals with a U, and of O₂, F₂ and Cl₂, each have a shift that is fitted to measured formation enthalpies.", "A label such as Sc1 counts that element's sites, in the structure's order.", "The formation energy is relative to Fe's fitted energy, hcp Sc (ferromagnetic in r²SCAN, unlike the real metal; the moments lower that metal by about 40 meV per Sc atom) and O₂'s fitted energy.", "The relaxed crystal is itself among the listed phases, one from the Materials Project.", "A non-collinear magnetic order, of which none was calculated, may be lower.", "Its gap is called direct or indirect in the zone of the magnetic cell, which is twice as large as the crystal's primitive cell and folds its bands.", "In our tests on oxides, the gap in r²SCAN with a U missed measured ones by 0.5 eV on average, and was about as often too wide as too narrow.", "r²SCAN+U can choose the wrong magnetic order, or give one to a crystal that really has none."], "caution": "Some of these results are doubtful; see the notes after them.", "values": {"formation_energy_eV_per_atom": -2.802, "energy_above_hull_meV_per_atom": 23, "band_gap_eV": 1.97, "gap_is_direct": false, "least_direct_gap_eV": 1.99, "density_g_per_cm3": 4.44, "volume_Å3_per_atom": 11.13, "magnetic_order": "antiferromagnetic", "kind_of_order_is_decided_in_this_method": true, "net_moment_μB_per_formula_unit": 0.0, "dimensions_of_bonding": 3, "is_polar": true, "nearest_neighbours_Å": {"Fe–O": 1.94, "Sc–O": 2.14}, "neighbours": {"Fe": "5 O (3 at 1.94, 1 at 1.95 and 1 at 1.97 Å) [FeO₅ trigonal bipyramid]", "Sc1": "7 O (3 at 2.14, 3 at 2.20 and 1 at 2.31 Å)", "Sc2": "7 O (3 at 2.14, 3 at 2.17 and 1 at 2.47 Å)", "O1 and O2": "3 Fe at 1.94 to 1.95 Å and 1 Sc at 2.31 to 2.47 Å", "O3 and O4": "1 Fe at 1.94 to 1.97 Å and 3 Sc at 2.14 to 2.20 Å"}, "shortest_distances_of_other_pairs_Å": {"Fe–Sc": 3.26, "Fe–Fe": 3.33, "Sc–Sc": 3.33}, "lowest_mixture_of_other_formulas": [{"formula": "Fe2O3", "space_group": "R-3c", "share_of_atoms": 0.5, "formation_energy_eV_per_atom": -1.703, "structure_is_from": "the Materials Project"}, {"formula": "Sc2O3", "space_group": "Ia-3", "share_of_atoms": 0.5, "formation_energy_eV_per_atom": -3.946, "structure_is_from": "the Materials Project"}], "energy_above_that_mixture_meV_per_atom": 23}, "structure": {"cell": {"a": 5.763, "c": 11.605}, "sites": [["Fe", "6c", 0.3338, 0, 0], ["Sc", "2a", 0, 0, 0.2264], ["Sc", "4b", "1/3", "2/3", 0.2657], ["O", "2a", 0, 0, 0.027], ["O", "4b", "1/3", "2/3", 0.4785], ["O", "6c", 0.306, 0, 0.8307], ["O", "6c", 0.3617, 0, 0.1668]], "relaxed_in": "r²SCAN+U (U = 2.5 eV on Fe)", "before_relaxation": {"source": "a calculated one from the Materials Project", "space_group": "P6_3cm", "cell": {"a": 5.847, "c": 11.581}, "sites": [["Fe", "6c", 0.3339, 0, 0], ["Sc", "2a", 0, 0, 0.2258], ["Sc", "4b", "1/3", "2/3", 0.2678], ["O", "2a", 0, 0, 0.0309], ["O", "4b", "1/3", "2/3", 0.4724], ["O", "6c", 0.3013, 0, 0.8296], ["O", "6c", 0.3675, 0, 0.1666]]}}, "notes_on_the_results": {"notes": ["Through its 5 O, Fe shares edges with 3 Sc, and corners with 6 Fe (Fe–O–Fe 117 to 118°) and 3 Sc. Through its 7 O, each Sc shares edges with 3 Fe and 6 Sc, and corners with 3 Fe.", "Another structure of this formula, one from the Materials Project in space group P6_3/mmc, lies 10 meV per atom above the crystal.", "In rougher runs, whose k-points may differ, another magnetic order lies only 0.3 meV per Fe below the one that is given, and has a gap in r²SCAN+U that is about 0.4 eV narrower.", "In its magnetic order, a distortion shifts atoms by up to 0.02 Å, which is averaged out in the structure that is given. Before that averaging, Fe has 5 O at 1.92 to 1.97 Å.", "Occupations of the d shells' natural orbitals, out of 1 for each spin, with U = 2.5 eV on Fe: Fe, majority 1.00 × 2, 0.99 × 2, 0.98 and minority 0.29, 0.18, 0.17, 0.10 × 2."]}, "run_times": {"relaxation_and_ground_state": ["The learned potential PET-OMat, first guess at the structure, which DFT may not use (30 atoms): 9 s on 4 vCPUs (Intel Xeon).", "r²SCAN+U single point, 18 runs (spin-polarised): from 21 s (30 atoms, 32 k-points) to 7.8 min (30 atoms, 75 k-points, light settings) on 4 vCPUs, summing to 39 min.", "r²SCAN+U single point, 6 runs (spin-polarised, light settings): from 32 s (30 atoms, 75 k-points) to 88 s (60 atoms, 54 k-points) on 16 vCPUs, summing to 5.7 min.", "r²SCAN+U single point, 5 runs (60 atoms, spin-polarised): from 4 s (54 k-points, light settings) to 9 s (96 k-points) on one H100 GPU, summing to 32 s.", "r²SCAN+U relaxation (30 atoms, 75 k-points, spin-polarised, 5 steps): 82 s on 4 vCPUs (Intel Xeon 6975P-C).", "r²SCAN+U relaxation, 4 runs (spin-polarised, 6 steps): from 24 s (30 atoms, 32 k-points) to 61 s (60 atoms, 16 k-points) on 16 vCPUs (AMD EPYC), summing to 2.4 min.", "r²SCAN+U relaxation (60 atoms, 16 k-points, spin-polarised, 6 steps): 7 s on one H100 GPU.", "r²SCAN+U single point (30 atoms, 75 k-points, light settings): 82 s on 4 vCPUs (Intel Xeon Platinum 8259CL).", "r²SCAN+U single point with band energies, 2 runs (60 atoms, 96 k-points, spin-polarised): 2.2 min (bands at 25 k-points) and 2.9 min (bands at 56 k-points) on 16 vCPUs (AMD EPYC).", "r²SCAN+U single point with band energies (60 atoms, 96 k-points, bands at 44 k-points, spin-polarised): 8 s on one H100 GPU.", "Together these used 6.3 vCPU-hours and 47 s of an H100."]}}